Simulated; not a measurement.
{"formula": "Na2PtSe2", "space_group": "Cmc2_1", "property": "point defect", "of": {"defect": "Br on Se's site", "site": ["Se", "4a", 0, 0.2225, 0.503]}, "method": {"name": "r²SCAN supercell at one k-point, searched from several starting structures in PBEsol, corrected for its size, and set against HSE06's band edges", "program": "VASP 6.6.1, with our DFT code for the band edges and the permittivity, and pydefect 0.10.1 for the correction"}, "notes": ["Charges from +1 to −1 were calculated, in a supercell of 50 atoms whose images lie 10.7 Å apart. There, at one mean-value k-point, away from Γ, VASP relaxed twelve defect structures with PBEsol, and then, with r²SCAN, the best at each charge that the defect held. A relaxation stops, often at its first step in the second functional, once it is predicted to gain under 4 meV more in the first or 8 meV in the second, and that gain is counted. One that runs out of steps may have up to 50 meV left. The size correction (after Kumagai and Oba) uses a static permittivity of 7.9 to 16.2 by axis. Of two sites it is on the one that is lowest at a charge of +1, by 0.00 eV in PBEsol. Its other charges were started only there, and on another site its levels may differ.", "Br₂ is taken as no richer than at 1000 K and 1 bar, and all else is at 0 K.", "Only the nearest neighbours are listed, so longer bonds may be left out.", "The remaining notes are on the crystal's structure and ground state.", "The gap in r²SCAN is typically 20 to 30% too narrow, by our tests."], "caution": "Some of these results are doubtful; see the notes after them.", "structure": {"cell": {"a": 3.709, "b": 10.748, "c": 11.309}, "sites": [["Na", "4a", 0, 0.0618, 0], ["Na", "4a", 0, 0.3253, 0.2287], ["Pt", "4a", 0, 0.3632, 0.882], ["Se", "4a", 0, 0.0511, 0.2611], ["Se", "4a", 0, 0.2225, 0.503]], "relaxed_in": "r²SCAN", "starting_structure": "a calculated one from the Materials Project"}, "values": {"host_band_gap_eV": 1.83, "stable_charges": [1, 0, -1], "transition_levels": [{"charges": "+1/0", "above_valence_band_eV": 1.02, "below_conduction_band_eV": 0.8, "kind": "electron localised at the defect"}, {"charges": "0/-1", "above_valence_band_eV": null, "below_conduction_band_eV": null}], "formation_energy_with_fermi_level_at_valence_band_top_eV": {"+1": 0.9, "0": 1.92, "-1": 3.67}, "formation_energy_with_fermi_level_in_mid_gap_eV": 1.81, "growth_for_these_energies": {"favours_the_defect": "most", "chemical_potentials_from_elements_at_0_K_eV": {"Br": -2.04, "Se": -0.84}, "in_equilibrium_with": ["elemental Pt", "solid NaBr from the Materials Project"]}, "unpaired_electrons": {"+1": 0, "0": 1, "-1": 0}, "capture_of_a_carrier": {"charge_before": 0, "captures": "hole", "zero_phonon_line_eV": 1.03, "relaxation_energy_eV": 0.54, "mean_phonon_energy_meV": 17, "huang_rhys_factor": 31.9, "classical_barrier_to_nonradiative_capture_eV": 0.11, "emission_peak_if_radiative_eV": 0.49, "emission_width_at_300_K_eV": 0.4}}, "ground_state": {"method": "r²SCAN", "program": "our DFT code", "energy_above_hull_meV_per_atom": 0, "magnetic_order": "none"}, "notes_on_the_results": {"notes": ["Aligned by the mean electrostatic potential, HSE06's valence-band top lies 0.44 eV below r²SCAN's, and its conduction-band bottom 0.26 eV above r²SCAN's, whose gap is 1.13 eV with the supercell's settings. These values leave out spin–orbit coupling, which narrows the ground state's gap by 0.02 eV. Unless it is said below, a deep level stays put while those edges move, so its depth changes by that edge's shift.", "At the level (+1/0) the electron is localised on a single Pt (one with 1 Br and 3 Se neighbours). Its energy is taken from the orbital that it fills, in the distorted cell with that orbital empty, since r²SCAN would spread it out, and moves with the conduction-band bottom from r²SCAN to HSE06. The level (0/−1) isn't settled, since if the localised electron comes out too deep, it comes out too near the conduction band. The crossing (+1/−1) doesn't depend on that, and lies 1.38 eV above the valence-band top.", "At a charge of +1, it has 2 Pt at 2.55 Å and 5 Na at 3.04 to 3.31 Å, where Se had 2 Pt at 2.48 Å and 6 Na at 2.97 to 3.29 Å (of which 1 Na is now 3.53 Å away). At a charge of −1, it has 1 Pt at 2.57 Å and 5 Na at 2.83 to 3.21 Å, where Se had 2 Pt at 2.48 Å and 6 Na at 2.97 to 3.29 Å (of which 1 Na is now 3.61 Å away and 1 Pt is now 3.36 Å away), and lies 0.5 Å off the site. At a charge of 0 the defect has the localised electron. 49% of its orbital is on one Pt, with 19% on one Se and 8% on one Br nearby. The Pt's 3 bonds to Se, of 2.42 to 2.49 Å, lengthen by between 0.00 and 0.12 Å, and its bond to Br, of 2.55 Å, lengthens by 0.39 Å.", "At a charge of 0 the defect can capture a hole from the valence-band top, which frees 1.03 eV. The atoms then move, by 4.4 amu^½ Å in mass-weighted distance, and give 0.54 eV to phonons, so the emission peaks at 0.49 eV. Of that relaxation, 0.11 eV is the correction for the cell's size, mostly for the ions' polarisation beyond it. The motion and its forces are only those within the cell. By the forces that set off that motion, the phonons' mean energy is 17 meV, and so the Huang–Rhys factor is 32. That makes the band 0.22 eV wide at half its height in the cold, and 0.40 eV at 300 K. The two states' parabolas cross 0.11 eV up, which is the classical barrier to capture without light. Any error in HSE06's gap passes into these energies. Stiff modes rule the phonons' mean energy, so the Huang–Rhys factor is a lower bound. In our tests in GaN, this method's emission peaks were 0.15 to 0.9 eV too low.", "These numbers aren't settled, and are only for information. Counted from the valence-band top, the runs put the level (0/−1) at 1.74 eV.", "The remaining notes are on the crystal's structure and ground state.", "An estimate puts this formula's other structure higher. It rests on a stored DFT result in our DFT code's r²SCAN+rVV10, shifted by a fit to the scale of our DFT code's r²SCAN. Only the shift depends on a structure that a learned potential relaxed."], "on_the_method": {"known_error": "Twenty donors' levels were 0.15 eV from measured ones on average, but the seven deeper than 0.1 eV were 0.4 off and the worst 1.4; formation energies were 0.5 eV off for Schottky and Frenkel pairs, nearly all in halides, and a like calculation of neutral oxygen vacancies was 0.8 eV off."}}, "run_times": {"this_property": ["Our DFT code, r²SCAN single point (10 atoms, 48 k-points): 9 s on 4 vCPUs (AMD EPYC).", "Our DFT code, HSE06 single point with band energies (10 atoms, 96 k-points, bands at 4 k-points): 2.0 min on 16 vCPUs (AMD EPYC).", "Our DFT code, r²SCAN single point with band energies (10 atoms, 96 k-points, bands at 4 k-points): 14 s on 4 vCPUs (AMD EPYC).", "Our DFT code, r²SCAN DFPT Γ-point phonons, permittivity and Born charges with their ground state (10 atoms, 80 k-points, further k-points of its own for the field's response): 51 s on 16 vCPUs (AMD EPYC).", "pydefect, finite-size charge corrections, 14 runs: 2 to 4 s each on 4 vCPUs, summing to 38 s.", "Its runs, timed or not, include those on the perfect crystal, and any on an element, but not those behind its hull of competing phases."]}}